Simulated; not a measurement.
{"formula": "WC", "space_group": "P-6m2", "property": "relaxed structure and ground state", "method": {"name": "PBE", "program": "dft", "in_general": "The crystal is relaxed with density functional theory in a plane-wave PAW code, using PBE, a GGA functional, with spin. DFT starts from a learned potential's guess (PET-MAD or PET-OMat) where that lies near the starting structure, and from the starting structure too where the guess goes far. A few collinear magnetic orders are tried wherever a moment survives, and the relaxation keeps the starting symmetry unless such an order lowers it. All this is at 0 K, for perfectly ordered crystals, without zero-point energy, spin–orbit coupling, a Hubbard U or long-range dispersion forces."}, "structure": {"cell": {"a": 2.922, "c": 2.847}, "sites": [["W", "1a", 0, 0, 0], ["C", "1d", "1/3", "2/3", 0.5]], "relaxed_in": "PBE", "starting_structure": "a measured one from the Crystallography Open Database", "before_relaxation": {"space_group": "P-6m2", "cell": {"a": 2.906, "c": 2.838}, "sites": [["W", "1a", 0, 0, 0], ["C", "1d", "1/3", "2/3", 0.5]]}}, "values": {"volume_Å3_per_atom": 10.52, "density_g_per_cm3": 15.45, "formation_energy_eV_per_atom": -0.145, "band_gap_eV": 0.0, "magnetic_order": "none"}, "measured": ["Measured at 300 K: a = 2.906 Å and c = 2.838 Å (Litasov et al., Journal of Applied Physics, 2010; COD 1501516). The relaxed volume is 1.4% larger."], "notes_on_the_results": {"notes": ["Relaxed WC: space group P-6m2, 2 atoms in the primitive cell, 10.52 Å³ per atom, 15.45 g/cm³", "Neighbours: W has 6 C at 2.21 Å and 8 W (2 at 2.85 and 6 at 2.92 Å) [WC₆ trigonal prism]. C has 6 W at 2.21 Å.", "Formation energy: −0.145 eV per atom, from bcc W (space group Im-3m) and graphite (space group P6_3/mmc).", "Magnetism: no moments. No lower state came from starting with parallel spins.", "Band gap (PBE): none, so it is a metal. Its electrons could fill whole bands, but these overlap the next by at least 1.27 eV. The density of states at the Fermi level, averaged over about 0.1 eV, is 0.15 per eV per atom."]}, "run_times": {"this_calculation": ["PBE single point, 4 runs (2 atoms): from 2 s (8×8×8 k-mesh, spin-polarised) to 7 s (2,940 k-points, spin-polarised, light settings) on 4 vCPUs (Intel Xeon), summing to 17 s.", "PBE relaxation, 2 runs (2 atoms): 22 s (23×23×23 k-mesh, 4 steps) and 37 s (5,202 k-points, 5 steps) on 4 vCPUs (Intel Xeon).", "PBE single point with band energies (2 atoms, 14×14×14 k-mesh, bands at 642 k-points): 5 s on 4 vCPUs (Intel Xeon).", "Together these used 5.4 vCPU-minutes."]}}